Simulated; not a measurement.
{"material": "amorphous Y₀.₇La₀.₃O₁.₅ on GaN", "family": "amorphous insulators on GaN and silicon carbide", "design": {"channel": "GaN", "host": "Y", "guest": "La", "share": 0.3, "nitrogen": 0}, "what": "one periodic stack of amorphous Y₀.₇La₀.₃O₁.₅ and GaN(0001), with two interfaces", "formula": "Ga120La12Y28H18N120O69", "method": "Quenched from the melt with the learned potential PET-MAD, and partly relaxed in r²SCAN with the channel's inner planes held. The barriers use this stack's line-up, HSE06 edges for the channel, and dielectric-dependent PBE0 edges for the vibrating glass. The channel is two mirrored halves, whose backs are capped with hydrogen and face each other across a gap.", "check_against_measurements": {"summary": "Barriers for holes were compared with 18 photoemission values from three groups, mostly of simple oxides on GaN. A change of insulator within one group's values was 0.63 eV off, against 1.03 eV for predicting no change, but among the metal oxides alone it was hardly better than predicting no change. Barriers for electrons failed the same check (1.6 eV off, no better than no change), and oxynitrides, the interface's own dipole and the other properties are unchecked.", "properties": {"barrier for holes": {"bar": "missed, with an error in a change of 0.63 eV, where 0.5 was allowed and predicting no change gives 1.03", "least_change_taken_as_resolved": "0.65 eV"}}, "failed": {"barrier for electrons": "an error in a change of 1.63 eV, against a bar of 0.50 and 1.60 for predicting no change"}}, "known_limit": "Against 12 measured cases on GaN and SiC, ten of this method's conduction edges were within about 0.8 eV, as often high as low. MgO's was about 3 eV too low, and that of an oxide of Al and Ti 1.5 eV too high. So a change in the barrier for electrons between insulators was no better than predicting none.", "caveats": ["By our own rule, a cell is partly crystallised if its cations' strongest Bragg peak is over half a perfect crystal's. Glassy ones have 0.15 to 0.4 of it, and some lie between.", "The hybrid's gaps of these glasses can miss those of real films by about 2 eV either way. Silica's is 9.9 eV against a measured 8.9 (Afanas'ev and Stesmans, 2000), and MgO's barriers on GaN are 2.3 eV for holes and 0.1 for electrons, against a measured 1.2 and 2.8 (Supardan and colleagues, 2019)."], "quench_ps": 13.8, "partly_crystallised": false, "strongest_bragg_peak_of_the_cations": 0.303, "barriers_ev": {"electrons": 1.853, "holes": 0.422}, "r2scan_gap_at_one_k_point_ev": 2.25, "largest_force_left_ev_angstrom": 0.065, "structure_from_learned_potential": {"lattice_angstrom": [[9.567, 5.524, 0.0], [-9.567, 5.524, 0.0], [0.0, 0.0, 48.276]], "sites_fractional": [["Ga", 0.9979, 0.4961, 0.5719], ["Ga", 0.1652, 0.8311, 0.5792], ["Ga", 0.0002, 0.0015, 0.5808], ["Ga", 0.1658, 0.332, 0.5843], ["Ga", 0.3321, 0.6655, 0.5839], ["Ga", 0.3328, 0.1735, 0.5798], ["Ga", 0.5013, 0.5011, 0.5849], ["Ga", 0.6657, 0.8374, 0.5827], ["Ga", 0.4989, 0.0027, 0.573], ["Ga", 0.665, 0.3352, 0.5847], ["Ga", 0.8353, 0.6698, 0.5838], ["Ga", 0.8288, 0.1642, 0.5829], ["N", 0.1678, 0.6641, 0.5671], ["N", 0.3311, 0.0022, 0.5671], ["N", 0.1648, 0.1698, 0.5673], ["N", 0.3334, 0.5003, 0.5699], ["N", 0.4958, 0.8326, 0.5682], ["N", 0.5031, 0.3383, 0.5683], ["N", 0.6669, 0.6685, 0.5698], ["N", 0.8315, 0.0004, 0.5681], ["N", 0.6664, 0.1708, 0.5681], ["N", 0.8313, 0.5004, 0.5685], ["N", 0.9992, 0.8331, 0.5676], ["N", 0.998, 0.3286, 0.568], ["Ga", 0.1694, 0.6681, 0.5262], ["Ga", 0.3316, 0.0009, 0.5261], ["Ga", 0.166, 0.1673, 0.5274], ["Ga", 0.3337, 0.4993, 0.5289], ["Ga", 0.4998, 0.8308, 0.5269], ["Ga", 0.5009, 0.3352, 0.5281], ["Ga", 0.6661, 0.6662, 0.5288], ["Ga", 0.8329, 0.9995, 0.5278], ["Ga", 0.6694, 0.1701, 0.527], ["Ga", 0.8302, 0.5004, 0.5271], ["Ga", 0.9986, 0.833, 0.5274], ["Ga", 0.0006, 0.3298, 0.5269], ["N", 0.0, 0.5, 0.5141], ["N", 0.1667, 0.8333, 0.5141], ["N", 0.0, 0.0, 0.5141], ["N", 0.1667, 0.3333, 0.5141], ["N", 0.3333, 0.6667, 0.5141], ["N", 0.3333, 0.1667, 0.5141], ["N", 0.5, 0.5, 0.5141], ["N", 0.6667, 0.8333, 0.5141], ["N", 0.5, 0.0, 0.5141], ["N", 0.6667, 0.3333, 0.5141], ["N", 0.8333, 0.6667, 0.5141], ["N", 0.8333, 0.1667, 0.5141], ["Ga", 0.0, 0.5, 0.4736], ["Ga", 0.1667, 0.8333, 0.4736], ["Ga", 0.0, 0.0, 0.4736], ["Ga", 0.1667, 0.3333, 0.4736], ["Ga", 0.3333, 0.6667, 0.4736], ["Ga", 0.3333, 0.1667, 0.4736], ["Ga", 0.5, 0.5, 0.4736], ["Ga", 0.6667, 0.8333, 0.4736], ["Ga", 0.5, 0.0, 0.4736], ["Ga", 0.6667, 0.3333, 0.4736], ["Ga", 0.8333, 0.6667, 0.4736], ["Ga", 0.8333, 0.1667, 0.4736], ["N", 0.1667, 0.6667, 0.4603], ["N", 0.3333, 1.0, 0.4603], ["N", 0.1667, 0.1667, 0.4603], ["N", 0.3333, 0.5, 0.4603], ["N", 0.5, 0.8333, 0.4603], ["N", 0.5, 0.3333, 0.4603], ["N", 0.6667, 0.6667, 0.4603], ["N", 0.8333, 1.0, 0.4603], ["N", 0.6667, 0.1667, 0.4603], ["N", 0.8333, 0.5, 0.4603], ["N", 0.0, 0.8333, 0.4603], ["N", 1.0, 0.3333, 0.4603], ["Ga", 0.1667, 0.6667, 0.4198], ["Ga", 0.3333, 1.0, 0.4198], ["Ga", 0.1667, 0.1667, 0.4198], ["Ga", 0.3333, 0.5, 0.4198], ["Ga", 0.5, 0.8333, 0.4198], ["Ga", 0.5, 0.3333, 0.4198], ["Ga", 0.6667, 0.6667, 0.4198], ["Ga", 0.8333, 1.0, 0.4198], ["Ga", 0.6667, 0.1667, 0.4198], ["Ga", 0.8333, 0.5, 0.4198], ["Ga", 0.0, 0.8333, 0.4198], ["Ga", 1.0, 0.3333, 0.4198], ["N", 0.0, 0.5, 0.4065], ["N", 0.1667, 0.8333, 0.4065], ["N", 0.0, 0.0, 0.4065], ["N", 0.1667, 0.3333, 0.4065], ["N", 0.3333, 0.6667, 0.4065], ["N", 0.3333, 0.1667, 0.4065], ["N", 0.5, 0.5, 0.4065], ["N", 0.6667, 0.8333, 0.4065], ["N", 0.5, 0.0, 0.4065], ["N", 0.6667, 0.3333, 0.4065], ["N", 0.8333, 0.6667, 0.4065], ["N", 0.8333, 0.1667, 0.4065], ["Ga", 0.0, 0.5, 0.366], ["Ga", 0.1667, 0.8333, 0.366], ["Ga", 0.0, 0.0, 0.366], ["Ga", 0.1667, 0.3333, 0.366], ["Ga", 0.3333, 0.6667, 0.366], ["Ga", 0.3333, 0.1667, 0.366], ["Ga", 0.5, 0.5, 0.366], ["Ga", 0.6667, 0.8333, 0.366], ["Ga", 0.5, 0.0, 0.366], ["Ga", 0.6667, 0.3333, 0.366], ["Ga", 0.8333, 0.6667, 0.366], ["Ga", 0.8333, 0.1667, 0.366], ["N", 0.1667, 0.6667, 0.3527], ["N", 0.3333, 1.0, 0.3527], ["N", 0.1667, 0.1667, 0.3527], ["N", 0.3333, 0.5, 0.3527], ["N", 0.5, 0.8333, 0.3527], ["N", 0.5, 0.3333, 0.3527], ["N", 0.6667, 0.6667, 0.3527], ["N", 0.8333, 1.0, 0.3527], ["N", 0.6667, 0.1667, 0.3527], ["N", 0.8333, 0.5, 0.3527], ["N", 0.0, 0.8333, 0.3527], ["N", 1.0, 0.3333, 0.3527], ["H", 0.3333, 1.0, 0.3316], ["H", 0.1667, 0.1667, 0.3316], ["H", 0.3333, 0.5, 0.3316], ["H", 0.5, 0.8333, 0.3316], ["H", 0.6667, 0.6667, 0.3316], ["H", 0.6667, 0.1667, 0.3316], ["H", 0.8333, 0.5, 0.3316], ["H", 0.0, 0.8333, 0.3316], ["H", 1.0, 0.3333, 0.3316], ["Ga", 0.0019, 0.5057, 0.9981], ["Ga", 0.1766, 0.8348, 0.9969], ["Ga", 0.004, 0.0026, 0.0086], ["Ga", 0.1635, 0.3311, 0.9984], ["Ga", 0.3373, 0.6664, 0.9987], ["Ga", 0.3392, 0.1689, 0.9955], ["Ga", 0.4911, 0.4956, 0.9973], ["Ga", 0.6779, 0.835, 0.9989], ["Ga", 0.5063, 0.0024, 0.9978], ["Ga", 0.6671, 0.3323, 0.0001], ["Ga", 0.8281, 0.6596, 0.01], ["Ga", 0.8366, 0.1734, 0.0018], ["N", 0.172, 0.6709, 0.0127], ["N", 0.3375, 0.0022, 0.0115], ["N", 0.1732, 0.1672, 0.0131], ["N", 0.3295, 0.4972, 0.0128], ["N", 0.5081, 0.8349, 0.0118], ["N", 0.4995, 0.3343, 0.0123], ["N", 0.6613, 0.6618, 0.0135], ["N", 0.8374, 0.0031, 0.0146], ["N", 0.6664, 0.1663, 0.014], ["N", 0.8339, 0.4968, 0.0149], ["N", 0.0012, 0.8306, 0.0118], ["N", 0.0037, 0.341, 0.0134], ["Ga", 0.1678, 0.667, 0.0529], ["Ga", 0.3348, 0.0013, 0.0523], ["Ga", 0.1716, 0.1707, 0.0542], ["Ga", 0.3328, 0.5001, 0.0531], ["Ga", 0.5002, 0.8339, 0.0527], ["Ga", 0.4996, 0.3335, 0.0527], ["Ga", 0.6619, 0.6655, 0.0545], ["Ga", 0.8313, 0.0003, 0.055], ["Ga", 0.6655, 0.1659, 0.0538], ["Ga", 0.8336, 0.4957, 0.0551], ["Ga", 0.0031, 0.8334, 0.0554], ["Ga", 0.0016, 0.3352, 0.0534], ["N", 0.0, 0.5, 0.0671], ["N", 0.1667, 0.8333, 0.0671], ["N", 0.0, 0.0, 0.0671], ["N", 0.1667, 0.3333, 0.0671], ["N", 0.3333, 0.6667, 0.0671], ["N", 0.3333, 0.1667, 0.0671], ["N", 0.5, 0.5, 0.0671], ["N", 0.6667, 0.8333, 0.0671], ["N", 0.5, 0.0, 0.0671], ["N", 0.6667, 0.3333, 0.0671], ["N", 0.8333, 0.6667, 0.0671], ["N", 0.8333, 0.1667, 0.0671], ["Ga", 0.0, 0.5, 0.1076], ["Ga", 0.1667, 0.8333, 0.1076], ["Ga", 0.0, 0.0, 0.1076], ["Ga", 0.1667, 0.3333, 0.1076], ["Ga", 0.3333, 0.6667, 0.1076], ["Ga", 0.3333, 0.1667, 0.1076], ["Ga", 0.5, 0.5, 0.1076], ["Ga", 0.6667, 0.8333, 0.1076], ["Ga", 0.5, 0.0, 0.1076], ["Ga", 0.6667, 0.3333, 0.1076], ["Ga", 0.8333, 0.6667, 0.1076], ["Ga", 0.8333, 0.1667, 0.1076], ["N", 0.1667, 0.6667, 0.1209], ["N", 0.3333, 1.0, 0.1209], ["N", 0.1667, 0.1667, 0.1209], ["N", 0.3333, 0.5, 0.1209], ["N", 0.5, 0.8333, 0.1209], ["N", 0.5, 0.3333, 0.1209], ["N", 0.6667, 0.6667, 0.1209], ["N", 0.8333, 1.0, 0.1209], ["N", 0.6667, 0.1667, 0.1209], ["N", 0.8333, 0.5, 0.1209], ["N", 0.0, 0.8333, 0.1209], ["N", 1.0, 0.3333, 0.1209], ["Ga", 0.1667, 0.6667, 0.1614], ["Ga", 0.3333, 1.0, 0.1614], ["Ga", 0.1667, 0.1667, 0.1614], ["Ga", 0.3333, 0.5, 0.1614], ["Ga", 0.5, 0.8333, 0.1614], ["Ga", 0.5, 0.3333, 0.1614], ["Ga", 0.6667, 0.6667, 0.1614], ["Ga", 0.8333, 1.0, 0.1614], ["Ga", 0.6667, 0.1667, 0.1614], ["Ga", 0.8333, 0.5, 0.1614], ["Ga", 0.0, 0.8333, 0.1614], ["Ga", 1.0, 0.3333, 0.1614], ["N", 0.0, 0.5, 0.1747], ["N", 0.1667, 0.8333, 0.1747], ["N", 0.0, 0.0, 0.1747], ["N", 0.1667, 0.3333, 0.1747], ["N", 0.3333, 0.6667, 0.1747], ["N", 0.3333, 0.1667, 0.1747], ["N", 0.5, 0.5, 0.1747], ["N", 0.6667, 0.8333, 0.1747], ["N", 0.5, 0.0, 0.1747], ["N", 0.6667, 0.3333, 0.1747], ["N", 0.8333, 0.6667, 0.1747], ["N", 0.8333, 0.1667, 0.1747], ["Ga", 0.0, 0.5, 0.2152], ["Ga", 0.1667, 0.8333, 0.2152], ["Ga", 0.0, 0.0, 0.2152], ["Ga", 0.1667, 0.3333, 0.2152], ["Ga", 0.3333, 0.6667, 0.2152], ["Ga", 0.3333, 0.1667, 0.2152], ["Ga", 0.5, 0.5, 0.2152], ["Ga", 0.6667, 0.8333, 0.2152], ["Ga", 0.5, 0.0, 0.2152], ["Ga", 0.6667, 0.3333, 0.2152], ["Ga", 0.8333, 0.6667, 0.2152], ["Ga", 0.8333, 0.1667, 0.2152], ["N", 0.1667, 0.6667, 0.2285], ["N", 0.3333, 1.0, 0.2285], ["N", 0.1667, 0.1667, 0.2285], ["N", 0.3333, 0.5, 0.2285], ["N", 0.5, 0.8333, 0.2285], ["N", 0.5, 0.3333, 0.2285], ["N", 0.6667, 0.6667, 0.2285], ["N", 0.8333, 1.0, 0.2285], ["N", 0.6667, 0.1667, 0.2285], ["N", 0.8333, 0.5, 0.2285], ["N", 0.0, 0.8333, 0.2285], ["N", 1.0, 0.3333, 0.2285], ["H", 0.3333, 1.0, 0.2496], ["H", 0.1667, 0.1667, 0.2496], ["H", 0.3333, 0.5, 0.2496], ["H", 0.5, 0.8333, 0.2496], ["H", 0.6667, 0.6667, 0.2496], ["H", 0.6667, 0.1667, 0.2496], ["H", 0.8333, 0.5, 0.2496], ["H", 0.0, 0.8333, 0.2496], ["H", 1.0, 0.3333, 0.2496], ["O", 0.3721, 0.8279, 0.9119], ["Y", 0.3148, 0.9895, 0.6997], ["O", 0.7261, 0.8385, 0.9626], ["O", 0.54, 0.4727, 0.746], ["O", 0.8902, 0.7781, 0.7641], ["O", 0.1105, 0.4234, 0.781], ["O", 0.1739, 0.8476, 0.9587], ["Y", 0.8693, 0.7723, 0.8122], ["La", 0.5114, 0.5247, 0.8523], ["O", 0.849, 0.669, 0.6217], ["Y", 0.4919, 0.9004, 0.7654], ["Y", 0.7764, 0.565, 0.747], ["Y", 0.7443, 0.0889, 0.8177], ["O", 0.4208, 0.3763, 0.8968], ["O", 0.9395, 0.5067, 0.7358], ["O", 0.7384, 0.5765, 0.9203], ["O", 0.6982, 0.3663, 0.7751], ["O", 0.6471, 0.8441, 0.6202], ["O", 0.6567, 0.4304, 0.8613], ["O", 0.1512, 0.3318, 0.6222], ["O", 0.6637, 0.5819, 0.8151], ["La", 0.3383, 0.5137, 0.7708], ["O", 0.8768, 0.1052, 0.8539], ["Y", 0.9719, 0.8709, 0.6994], ["O", 0.4652, 0.4873, 0.9598], ["O", 0.5579, 0.7313, 0.8751], ["O", 0.9568, 0.6227, 0.7999], ["Y", 0.2708, 0.3941, 0.9261], ["Y", 0.7068, 0.7243, 0.6452], ["O", 0.3598, 0.2203, 0.8317], ["Y", 0.1803, 0.9845, 0.6401], ["O", 0.2752, 0.2685, 0.7744], ["Y", 0.4863, 0.2938, 0.6459], ["O", 0.8415, 0.1721, 0.9649], ["O", 0.381, 0.8335, 0.6979], ["O", 0.0142, 0.0673, 0.7261], ["O", 0.1253, 0.9378, 0.8166], ["Y", 0.9546, 0.101, 0.9394], ["Y", 0.5317, 0.6081, 0.7118], ["La", 0.15, 0.1568, 0.8134], ["La", 0.8019, 0.9097, 0.8807], ["O", 0.3273, 0.1747, 0.6173], ["O", 0.1697, 0.07, 0.6814], ["O", 0.143, 0.5321, 0.6701], ["O", 0.0773, 0.7871, 0.6696], ["O", 0.2519, 0.7848, 0.8428], ["O", 0.0425, 0.7099, 0.9056], ["Y", 0.8455, 0.5312, 0.8871], ["Y", 0.887, 0.3348, 0.7666], ["O", 0.8904, 0.7744, 0.8584], ["O", 0.9511, 0.9232, 0.9181], ["Y", 0.7543, 0.4221, 0.821], ["O", 0.6829, 0.3416, 0.963], ["O", 0.8195, 0.1609, 0.6201], ["O", 0.848, 0.9101, 0.6689], ["Y", 0.1707, 0.6541, 0.9345], ["Y", 0.7213, 0.2065, 0.9339], ["La", 0.8217, 0.9457, 0.7539], ["Y", 0.5523, 0.3851, 0.9357], ["O", 0.6645, 0.3409, 0.6219], ["O", 0.5011, 0.4989, 0.6235], ["O", 0.2876, 0.4826, 0.7254], ["O", 0.5198, 0.0042, 0.9591], ["Y", 0.4661, 0.259, 0.7649], ["O", 0.2163, 0.5319, 0.9028], ["O", 0.4093, 0.0536, 0.6582], ["Y", 0.3171, 0.4957, 0.6488], ["O", 0.9959, 0.5524, 0.9626], ["O", 0.1355, 0.8356, 0.7249], ["O", 0.2704, 0.5198, 0.8407], ["O", 0.0144, 0.0079, 0.6186], ["O", 0.386, 0.1752, 0.7246], ["Y", 0.3452, 0.0114, 0.9295], ["O", 0.1766, 0.8155, 0.6165], ["O", 0.3263, 0.6717, 0.622], ["O", 0.8787, 0.3184, 0.8122], ["La", 0.0287, 0.6163, 0.6412], ["O", 0.9698, 0.5205, 0.8525], ["Y", 0.1109, 0.5616, 0.8165], ["O", 0.5915, 0.1643, 0.8374], ["La", 0.9548, 0.1319, 0.6474], ["O", 0.5387, 0.1966, 0.9131], ["O", 0.5279, 0.914, 0.8086], ["O", 0.2845, 0.0202, 0.8842], ["La", 0.1318, 0.8235, 0.7711], ["O", 0.5121, 0.6854, 0.6696], ["La", 0.0081, 0.3341, 0.8737], ["Y", 0.2396, 0.2438, 0.7136], ["O", 0.3829, 0.0252, 0.7769], ["O", 0.7582, 0.6713, 0.7076], ["La", 0.9111, 0.7435, 0.944], ["O", 0.7366, 0.0175, 0.9166], ["O", 0.7377, 0.0984, 0.767], ["O", 0.0775, 0.2325, 0.9063], ["O", 0.2733, 0.7166, 0.7701], ["La", 0.1698, 0.6219, 0.714], ["Y", 0.1114, 0.8379, 0.8668], ["Y", 0.3464, 0.7012, 0.8728], ["O", 0.138, 0.2855, 0.9619], ["La", 0.4693, 0.8601, 0.6521], ["O", 0.3849, 0.3802, 0.6787], ["Y", 0.391, 0.999, 0.8218], ["Y", 0.4705, 0.22, 0.8717], ["O", 0.3512, 0.1763, 0.9577], ["Y", 0.5477, 0.8424, 0.9387], ["O", 0.3468, 0.6727, 0.9607], ["O", 0.8633, 0.357, 0.9034], ["O", 0.8752, 0.9769, 0.8015], ["O", 0.5664, 0.7652, 0.7462]]}, "structure_after_r2scan": {"lattice_angstrom": [[9.567, 5.524, 0.0], [-9.567, 5.524, 0.0], [0.0, 0.0, 48.276]], "sites_fractional": [["Ga", 0.9978, 0.4954, 0.5722], ["Ga", 0.1665, 0.8316, 0.5791], ["Ga", 0.0011, 0.0011, 0.5808], ["Ga", 0.1669, 0.3316, 0.5842], ["Ga", 0.332, 0.6648, 0.584], ["Ga", 0.3333, 0.1729, 0.58], ["Ga", 0.5019, 0.5005, 0.5849], ["Ga", 0.6664, 0.8367, 0.5829], ["Ga", 0.4995, 0.0024, 0.5739], ["Ga", 0.6649, 0.3341, 0.5847], ["Ga", 0.8363, 0.6691, 0.584], ["Ga", 0.8301, 0.1638, 0.5833], ["N", 0.1677, 0.6635, 0.5671], ["N", 0.3323, 0.0025, 0.5669], ["N", 0.1657, 0.1695, 0.5672], ["N", 0.3343, 0.5003, 0.5698], ["N", 0.4964, 0.8322, 0.5683], ["N", 0.5032, 0.3376, 0.5682], ["N", 0.6679, 0.6684, 0.5698], ["N", 0.8322, 1.0, 0.5681], ["N", 0.6676, 0.1698, 0.5682], ["N", 0.8314, 0.4996, 0.5684], ["N", 1.0, 0.8327, 0.5675], ["N", 0.9989, 0.3286, 0.568], ["Ga", 0.1693, 0.6679, 0.5265], ["Ga", 0.3321, 0.0012, 0.5264], ["Ga", 0.1662, 0.1674, 0.5276], ["Ga", 0.3339, 0.4992, 0.5291], ["Ga", 0.4999, 0.831, 0.5273], ["Ga", 0.5008, 0.3352, 0.5283], ["Ga", 0.6663, 0.6663, 0.529], ["Ga", 0.833, 0.9995, 0.5281], ["Ga", 0.6693, 0.1698, 0.5274], ["Ga", 0.8301, 0.5004, 0.5273], ["Ga", 0.9986, 0.833, 0.5276], ["Ga", 0.0006, 0.3297, 0.5271], ["N", 0.0, 0.5, 0.5141], ["N", 0.1667, 0.8333, 0.5141], ["N", 0.0, 0.0, 0.5141], ["N", 0.1667, 0.3333, 0.5141], ["N", 0.3333, 0.6667, 0.5141], ["N", 0.3333, 0.1667, 0.5141], ["N", 0.5, 0.5, 0.5141], ["N", 0.6667, 0.8333, 0.5141], ["N", 0.5, 0.0, 0.5141], ["N", 0.6667, 0.3333, 0.5141], ["N", 0.8333, 0.6667, 0.5141], ["N", 0.8333, 0.1667, 0.5141], ["Ga", 0.0, 0.5, 0.4736], ["Ga", 0.1667, 0.8333, 0.4736], ["Ga", 0.0, 0.0, 0.4736], ["Ga", 0.1667, 0.3333, 0.4736], ["Ga", 0.3333, 0.6667, 0.4736], ["Ga", 0.3333, 0.1667, 0.4736], ["Ga", 0.5, 0.5, 0.4736], ["Ga", 0.6667, 0.8333, 0.4736], ["Ga", 0.5, 0.0, 0.4736], ["Ga", 0.6667, 0.3333, 0.4736], ["Ga", 0.8333, 0.6667, 0.4736], ["Ga", 0.8333, 0.1667, 0.4736], ["N", 0.1667, 0.6667, 0.4603], ["N", 0.3333, 1.0, 0.4603], ["N", 0.1667, 0.1667, 0.4603], ["N", 0.3333, 0.5, 0.4603], ["N", 0.5, 0.8333, 0.4603], ["N", 0.5, 0.3333, 0.4603], ["N", 0.6667, 0.6667, 0.4603], ["N", 0.8333, 1.0, 0.4603], ["N", 0.6667, 0.1667, 0.4603], ["N", 0.8333, 0.5, 0.4603], ["N", 0.0, 0.8333, 0.4603], ["N", 1.0, 0.3333, 0.4603], ["Ga", 0.1667, 0.6667, 0.4198], ["Ga", 0.3333, 1.0, 0.4198], ["Ga", 0.1667, 0.1667, 0.4198], ["Ga", 0.3333, 0.5, 0.4198], ["Ga", 0.5, 0.8333, 0.4198], ["Ga", 0.5, 0.3333, 0.4198], ["Ga", 0.6667, 0.6667, 0.4198], ["Ga", 0.8333, 1.0, 0.4198], ["Ga", 0.6667, 0.1667, 0.4198], ["Ga", 0.8333, 0.5, 0.4198], ["Ga", 0.0, 0.8333, 0.4198], ["Ga", 1.0, 0.3333, 0.4198], ["N", 0.0, 0.5, 0.4065], ["N", 0.1667, 0.8333, 0.4065], ["N", 0.0, 0.0, 0.4065], ["N", 0.1667, 0.3333, 0.4065], ["N", 0.3333, 0.6667, 0.4065], ["N", 0.3333, 0.1667, 0.4065], ["N", 0.5, 0.5, 0.4065], ["N", 0.6667, 0.8333, 0.4065], ["N", 0.5, 0.0, 0.4065], ["N", 0.6667, 0.3333, 0.4065], ["N", 0.8333, 0.6667, 0.4065], ["N", 0.8333, 0.1667, 0.4065], ["Ga", 0.0, 0.5, 0.366], ["Ga", 0.1667, 0.8333, 0.366], ["Ga", 0.0, 0.0, 0.366], ["Ga", 0.1667, 0.3333, 0.366], ["Ga", 0.3333, 0.6667, 0.366], ["Ga", 0.3333, 0.1667, 0.366], ["Ga", 0.5, 0.5, 0.366], ["Ga", 0.6667, 0.8333, 0.366], ["Ga", 0.5, 0.0, 0.366], ["Ga", 0.6667, 0.3333, 0.366], ["Ga", 0.8333, 0.6667, 0.366], ["Ga", 0.8333, 0.1667, 0.366], ["N", 0.1667, 0.6667, 0.3527], ["N", 0.3333, 1.0, 0.3527], ["N", 0.1667, 0.1667, 0.3527], ["N", 0.3333, 0.5, 0.3527], ["N", 0.5, 0.8333, 0.3527], ["N", 0.5, 0.3333, 0.3527], ["N", 0.6667, 0.6667, 0.3527], ["N", 0.8333, 1.0, 0.3527], ["N", 0.6667, 0.1667, 0.3527], ["N", 0.8333, 0.5, 0.3527], ["N", 0.0, 0.8333, 0.3527], ["N", 1.0, 0.3333, 0.3527], ["H", 0.3333, 1.0, 0.3316], ["H", 0.1667, 0.1667, 0.3316], ["H", 0.3333, 0.5, 0.3316], ["H", 0.5, 0.8333, 0.3316], ["H", 0.6667, 0.6667, 0.3316], ["H", 0.6667, 0.1667, 0.3316], ["H", 0.8333, 0.5, 0.3316], ["H", 0.0, 0.8333, 0.3316], ["H", 1.0, 0.3333, 0.3316], ["Ga", 0.0002, 0.5054, 0.9982], ["Ga", 0.1748, 0.8343, 0.9966], ["Ga", 0.0031, 0.0031, 0.0083], ["Ga", 0.1613, 0.3287, 0.9985], ["Ga", 0.3351, 0.6652, 0.9985], ["Ga", 0.3376, 0.1677, 0.9954], ["Ga", 0.4889, 0.4941, 0.9973], ["Ga", 0.6762, 0.8351, 0.9988], ["Ga", 0.5044, 0.0016, 0.9974], ["Ga", 0.6652, 0.3311, 0.9997], ["Ga", 0.8272, 0.6591, 0.0095], ["Ga", 0.8346, 0.1732, 0.0012], ["N", 0.1706, 0.6707, 0.0127], ["N", 0.3362, 0.0012, 0.0114], ["N", 0.1729, 0.1666, 0.0135], ["N", 0.3275, 0.4961, 0.0128], ["N", 0.5063, 0.8343, 0.0117], ["N", 0.4983, 0.3335, 0.0123], ["N", 0.6603, 0.6615, 0.0132], ["N", 0.8362, 0.0032, 0.0145], ["N", 0.6645, 0.1653, 0.0138], ["N", 0.832, 0.4959, 0.0148], ["N", 0.0002, 0.8306, 0.012], ["N", 0.0019, 0.3399, 0.0133], ["Ga", 0.1678, 0.6671, 0.0527], ["Ga", 0.3348, 0.0013, 0.0521], ["Ga", 0.1716, 0.1705, 0.054], ["Ga", 0.3323, 0.4999, 0.0529], ["Ga", 0.4998, 0.8339, 0.0524], ["Ga", 0.4994, 0.3333, 0.0525], ["Ga", 0.6617, 0.6654, 0.0542], ["Ga", 0.8312, 0.0006, 0.0547], ["Ga", 0.6651, 0.1657, 0.0535], ["Ga", 0.8332, 0.4956, 0.0549], ["Ga", 0.003, 0.8334, 0.055], ["Ga", 0.0012, 0.3351, 0.0532], ["N", 0.0, 0.5, 0.0671], ["N", 0.1667, 0.8333, 0.0671], ["N", 0.0, 0.0, 0.0671], ["N", 0.1667, 0.3333, 0.0671], ["N", 0.3333, 0.6667, 0.0671], ["N", 0.3333, 0.1667, 0.0671], ["N", 0.5, 0.5, 0.0671], ["N", 0.6667, 0.8333, 0.0671], ["N", 0.5, 0.0, 0.0671], ["N", 0.6667, 0.3333, 0.0671], ["N", 0.8333, 0.6667, 0.0671], ["N", 0.8333, 0.1667, 0.0671], ["Ga", 0.0, 0.5, 0.1076], ["Ga", 0.1667, 0.8333, 0.1076], ["Ga", 0.0, 0.0, 0.1076], ["Ga", 0.1667, 0.3333, 0.1076], ["Ga", 0.3333, 0.6667, 0.1076], ["Ga", 0.3333, 0.1667, 0.1076], ["Ga", 0.5, 0.5, 0.1076], ["Ga", 0.6667, 0.8333, 0.1076], ["Ga", 0.5, 0.0, 0.1076], ["Ga", 0.6667, 0.3333, 0.1076], ["Ga", 0.8333, 0.6667, 0.1076], ["Ga", 0.8333, 0.1667, 0.1076], ["N", 0.1667, 0.6667, 0.1209], ["N", 0.3333, 1.0, 0.1209], ["N", 0.1667, 0.1667, 0.1209], ["N", 0.3333, 0.5, 0.1209], ["N", 0.5, 0.8333, 0.1209], ["N", 0.5, 0.3333, 0.1209], ["N", 0.6667, 0.6667, 0.1209], ["N", 0.8333, 1.0, 0.1209], ["N", 0.6667, 0.1667, 0.1209], ["N", 0.8333, 0.5, 0.1209], ["N", 0.0, 0.8333, 0.1209], ["N", 1.0, 0.3333, 0.1209], ["Ga", 0.1667, 0.6667, 0.1614], ["Ga", 0.3333, 1.0, 0.1614], ["Ga", 0.1667, 0.1667, 0.1614], ["Ga", 0.3333, 0.5, 0.1614], ["Ga", 0.5, 0.8333, 0.1614], ["Ga", 0.5, 0.3333, 0.1614], ["Ga", 0.6667, 0.6667, 0.1614], ["Ga", 0.8333, 1.0, 0.1614], ["Ga", 0.6667, 0.1667, 0.1614], ["Ga", 0.8333, 0.5, 0.1614], ["Ga", 0.0, 0.8333, 0.1614], ["Ga", 1.0, 0.3333, 0.1614], ["N", 0.0, 0.5, 0.1747], ["N", 0.1667, 0.8333, 0.1747], ["N", 0.0, 0.0, 0.1747], ["N", 0.1667, 0.3333, 0.1747], ["N", 0.3333, 0.6667, 0.1747], ["N", 0.3333, 0.1667, 0.1747], ["N", 0.5, 0.5, 0.1747], ["N", 0.6667, 0.8333, 0.1747], ["N", 0.5, 0.0, 0.1747], ["N", 0.6667, 0.3333, 0.1747], ["N", 0.8333, 0.6667, 0.1747], ["N", 0.8333, 0.1667, 0.1747], ["Ga", 0.0, 0.5, 0.2152], ["Ga", 0.1667, 0.8333, 0.2152], ["Ga", 0.0, 0.0, 0.2152], ["Ga", 0.1667, 0.3333, 0.2152], ["Ga", 0.3333, 0.6667, 0.2152], ["Ga", 0.3333, 0.1667, 0.2152], ["Ga", 0.5, 0.5, 0.2152], ["Ga", 0.6667, 0.8333, 0.2152], ["Ga", 0.5, 0.0, 0.2152], ["Ga", 0.6667, 0.3333, 0.2152], ["Ga", 0.8333, 0.6667, 0.2152], ["Ga", 0.8333, 0.1667, 0.2152], ["N", 0.1667, 0.6667, 0.2285], ["N", 0.3333, 1.0, 0.2285], ["N", 0.1667, 0.1667, 0.2285], ["N", 0.3333, 0.5, 0.2285], ["N", 0.5, 0.8333, 0.2285], ["N", 0.5, 0.3333, 0.2285], ["N", 0.6667, 0.6667, 0.2285], ["N", 0.8333, 1.0, 0.2285], ["N", 0.6667, 0.1667, 0.2285], ["N", 0.8333, 0.5, 0.2285], ["N", 0.0, 0.8333, 0.2285], ["N", 1.0, 0.3333, 0.2285], ["H", 0.3333, 1.0, 0.2496], ["H", 0.1667, 0.1667, 0.2496], ["H", 0.3333, 0.5, 0.2496], ["H", 0.5, 0.8333, 0.2496], ["H", 0.6667, 0.6667, 0.2496], ["H", 0.6667, 0.1667, 0.2496], ["H", 0.8333, 0.5, 0.2496], ["H", 0.0, 0.8333, 0.2496], ["H", 1.0, 0.3333, 0.2496], ["O", 0.3643, 0.8237, 0.9119], ["Y", 0.3164, 0.9893, 0.6999], ["O", 0.7234, 0.8405, 0.9624], ["O", 0.5381, 0.4711, 0.7454], ["O", 0.8932, 0.7808, 0.7631], ["O", 0.1062, 0.4234, 0.7802], ["O", 0.1695, 0.8464, 0.9586], ["Y", 0.8617, 0.7663, 0.8113], ["La", 0.4965, 0.5134, 0.8507], ["O", 0.8505, 0.6668, 0.6215], ["Y", 0.493, 0.9004, 0.7623], ["Y", 0.7751, 0.5646, 0.7471], ["Y", 0.7484, 0.0849, 0.8154], ["O", 0.413, 0.372, 0.898], ["O", 0.9368, 0.5065, 0.7352], ["O", 0.7338, 0.5705, 0.9208], ["O", 0.6972, 0.3653, 0.7741], ["O", 0.648, 0.8418, 0.6203], ["O", 0.6483, 0.4256, 0.8613], ["O", 0.1539, 0.3316, 0.6218], ["O", 0.6594, 0.5756, 0.8136], ["La", 0.3353, 0.5093, 0.7704], ["O", 0.8756, 0.1033, 0.8525], ["Y", 0.9741, 0.8684, 0.6998], ["O", 0.4585, 0.4826, 0.96], ["O", 0.5461, 0.7272, 0.8745], ["O", 0.9556, 0.6251, 0.7993], ["Y", 0.2616, 0.3856, 0.9268], ["Y", 0.7081, 0.721, 0.6455], ["O", 0.3504, 0.2698, 0.836], ["Y", 0.1804, 0.9818, 0.6405], ["O", 0.2729, 0.2638, 0.7729], ["Y", 0.4845, 0.2886, 0.6464], ["O", 0.8322, 0.1686, 0.9645], ["O", 0.3887, 0.8377, 0.6991], ["O", 0.0143, 0.0683, 0.7242], ["O", 0.1361, 0.9456, 0.8171], ["Y", 0.9415, 0.092, 0.9392], ["Y", 0.5327, 0.6098, 0.712], ["La", 0.1448, 0.1594, 0.8132], ["La", 0.7913, 0.9039, 0.8797], ["O", 0.3269, 0.1718, 0.6173], ["O", 0.1718, 0.0674, 0.6813], ["O", 0.1495, 0.532, 0.6703], ["O", 0.0847, 0.7868, 0.6698], ["O", 0.2445, 0.7744, 0.842], ["O", 0.0386, 0.7068, 0.9046], ["Y", 0.838, 0.5251, 0.887], ["Y", 0.8827, 0.3346, 0.7656], ["O", 0.8867, 0.7759, 0.8569], ["O", 0.9377, 0.9161, 0.9171], ["Y", 0.7432, 0.4135, 0.8212], ["O", 0.6757, 0.3358, 0.9627], ["O", 0.8262, 0.1632, 0.6204], ["O", 0.8541, 0.9079, 0.668], ["Y", 0.1645, 0.6508, 0.9344], ["Y", 0.7137, 0.2025, 0.933], ["La", 0.8239, 0.9471, 0.7528], ["Y", 0.5452, 0.381, 0.9353], ["O", 0.6602, 0.3343, 0.6217], ["O", 0.5021, 0.4977, 0.6233], ["O", 0.2899, 0.4816, 0.7247], ["O", 0.513, 0.9997, 0.9588], ["Y", 0.4665, 0.2571, 0.7642], ["O", 0.2083, 0.5251, 0.904], ["O", 0.4106, 0.0506, 0.6581], ["Y", 0.3192, 0.493, 0.6491], ["O", 0.9917, 0.5522, 0.9629], ["O", 0.1369, 0.8368, 0.7248], ["O", 0.2462, 0.5079, 0.8426], ["O", 0.0168, 0.006, 0.6182], ["O", 0.3894, 0.1762, 0.7239], ["Y", 0.339, 0.0073, 0.9287], ["O", 0.1838, 0.8195, 0.616], ["O", 0.3221, 0.6674, 0.6219], ["O", 0.8727, 0.3144, 0.8111], ["La", 0.0434, 0.6179, 0.6411], ["O", 0.9538, 0.5102, 0.8517], ["Y", 0.0974, 0.5499, 0.817], ["O", 0.5731, 0.1654, 0.8348], ["La", 0.9601, 0.1295, 0.648], ["O", 0.5305, 0.1927, 0.9123], ["O", 0.5314, 0.9097, 0.8062], ["O", 0.2772, 0.015, 0.8834], ["La", 0.1322, 0.8233, 0.7713], ["O", 0.5141, 0.6826, 0.6693], ["La", 0.0064, 0.3298, 0.8738], ["Y", 0.2402, 0.2434, 0.7139], ["O", 0.3846, 0.0226, 0.7761], ["O", 0.7586, 0.6705, 0.7072], ["La", 0.9084, 0.7412, 0.9432], ["O", 0.7276, 0.013, 0.916], ["O", 0.738, 0.0986, 0.7654], ["O", 0.0696, 0.2256, 0.907], ["O", 0.2777, 0.7173, 0.7655], ["La", 0.1711, 0.6225, 0.7154], ["Y", 0.1058, 0.8354, 0.8652], ["Y", 0.3351, 0.6919, 0.8734], ["O", 0.1278, 0.2733, 0.9627], ["La", 0.4684, 0.8571, 0.653], ["O", 0.3815, 0.3741, 0.6778], ["Y", 0.3917, 0.9805, 0.8205], ["Y", 0.4568, 0.2179, 0.8712], ["O", 0.3479, 0.1724, 0.9577], ["Y", 0.5404, 0.8379, 0.9381], ["O", 0.3411, 0.6701, 0.9608], ["O", 0.8581, 0.354, 0.9033], ["O", 0.8732, 0.9761, 0.8007], ["O", 0.5747, 0.7703, 0.7446]]}, "definitions": "The barrier for holes is the channel's valence edge less the insulator's, and that for electrons is the insulator's conduction edge less the channel's. By our own rule, the glass's valence edge passes over one filled level for every 20 anions, which in oxides usually puts it 0.2 to 0.7 eV under the highest, and with nitrogen can put it further. Its conduction edge passes over up to as many empty levels that are spread over fewer than ten atoms.", "run_times": ["r²SCAN and HSE06 on the channel's crystal (4 atoms): 11 s on 16 vCPUs (Intel Xeon).", "melt, quench and vibrations of the glass with PET-MAD, 6 runs (100 atoms): 832 to 2,597 s each on 4 vCPUs (AMD EPYC, Intel Xeon).", "r²SCAN relaxation of the glass in the DFT code, 6 runs (100 atoms): 227 to 1,230 s each on 16 vCPUs (AMD EPYC, Intel Xeon).", "levels of the glass in the DFT code, once with HSE06 and twice with dielectric-dependent PBE0, 6 runs (100 atoms): 257 to 432 s each on 16 vCPUs (AMD EPYC, Intel Xeon).", "melt and quench of the insulator on the channel with PET-MAD, 10 runs (277 atoms): 677 to 1,670 s each on 16 vCPUs (AMD EPYC, Intel Xeon).", "r²SCAN relaxation of the stack in the DFT code, 10 runs (367 atoms): 341 to 1,315 s each on 16 vCPUs (Intel Xeon)."]}